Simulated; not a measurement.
{"material": "amorphous SiO₂/largely crystalline HfO₂ with an oxide layer of 50% Ge and 50% Rb, at 3.6×10¹⁴ cations/cm²", "family": "thinner and thicker dipole layers between amorphous silica and largely crystalline hafnia", "design": {"dopant": "Rb", "codopant": "Ge", "share": 50, "cations": 4}, "added_cations_1e14_per_cm2": {"Ge": 1.81, "Rb": 1.81}, "method": "Learned potentials made this structure. NEP89 quenched the two films, and PET-MAD relaxed them, and then, with every mass set to 25 u, melted the middle of the stack at 5000 K, held it at 3200 K for 4.5 ps, cooled it to 1400 K in 9 ps and then to 100 K, and relaxed it. r²SCAN at 500 eV (PAW, Γ point, dipole correction) then relaxed it for up to 12 steps, towards 0.12 eV/Å. Atoms tagged 0 stayed where the potentials put them, and those tagged 2 moved as one body. The undoped stacks' and crystalline oxides' values were calculated beforehand in the DFT code, with the same PAW files. A threshold shift is the vacuum step of a blank, which is the same stack with a layer of HfO₂, less this stack's. The blank's layer has as many cations as this one. What HSE06 adds to the blank is taken from a blank with eight. No cell was tested for whether bonds still join the silica to the hafnia.", "check_against_measurements": "At this dose the method failed its check. With La, Al and Y, mean shifts from the blank were 0.165 V off, where predicting no shift gives 0.166, though the three came out in the measured order. From the stack with no layer, which wasn't the check's zero, they were 0.05 V off. The measured values were interpolated or scaled from other doses, and the other elements and quantities are unchecked at this one. No measured shift was compared for Ge. No measured shift was compared for Rb.", "limits": "There is no silicon channel, gate metal or fixed charge, and the layer was put at the interface by hand. The potentials have no explicit long-range electrostatics. PET-MAD's energies favour large dipoles more than r²SCAN's do, so it probably exaggerates differences between layers. The slab's free faces can set its gap. The melt's height is fixed by an assumed volume for each oxide, which the added thickness mostly repeats.", "note": "This is one small glass. Its step scatters from glass to glass by 0.6 to 1.2 V, depending on the layer, so only the mean of many is a prediction. A state's shares are as the DFT code divides it among the atoms, and another division would give other shares.", "zero_of_the_shifts": "The blank only adds HfO₂ to HfO₂, which should shift nothing, yet its vacuum step lies 0.21 ± 0.05 V from that of the stack with no layer, for an unknown cause. So the zero of these shifts is unsure by about that much, and those from the blank were mostly more negative than the measured ones.", "threshold_shift_of_all_cells_V": {"mean": -0.811, "standard_error": 0.086, "cells": 125, "mean_from_the_stack_with_no_layer": -0.596}, "r2SCAN": {"vacuum_step_hafnia_less_silica_eV": -0.678, "slab_gap_eV": 4.357, "highest_filled_state_shares": {"O": 0.93, "Si": 0.0, "Hf": 0.06, "Ge": 0.01, "Rb": 0.0}, "lowest_empty_state_shares": {"O": 0.39, "Si": 0.0, "Hf": 0.61, "Ge": 0.0, "Rb": 0.0}, "threshold_shift_V": -0.309, "largest_force_left_eV_per_angstrom": 0.092, "dopants": {"Ge": {"effective_coordination_number": 3.93, "oxygen_bond_angstrom": 1.752, "share_of_its_oxygens_on_Si": 0.5, "share_of_its_oxygens_on_Hf": 0.5}, "Rb": {"effective_coordination_number": 6.25, "oxygen_bond_angstrom": 2.964, "share_of_its_oxygens_on_Si": 0.69, "share_of_its_oxygens_on_Hf": 0.69}}, "Si_O_Si_bridges": 42, "oxygens_on_one_Si": 12, "O_O_bonds": 0}, "structure_from_the_learned_potentials": {"cell_angstrom": [10.5, 10.5, 28.0], "elements": "O O Si O O O O O O Si Si O Si Si Si O O O Si O O O Si O O O Si Si O O Si O O O Si O Si O O Si O O O O O Si O Si O Si Si O O Si Si Si O O O O O Si O O O O Si Si O O O O Hf Hf O Hf O O Hf O Hf O O Hf Hf O Hf O Hf O O O O O O Hf O O O O O Hf O Hf O O Hf Hf O O Hf O O O O O O O O O Hf O O O O Hf O O Hf Hf Hf O O Hf O Hf Hf O O O O O Hf O O Ge O O Rb Ge O Rb O", "tags": "100001000111110101000100000111101001000111011101100111001001000100101010111212121111222121222211111122111121212122212122121122121111222222221122111111111", "positions_angstrom": [[5.361, 4.244, 10.208], [2.27, 1.735, 8.42], [4.449, 5.534, 6.222], [8.019, 7.15, 5.23], [8.524, 3.012, 6.454], [10.04, 5.28, 10.425], [5.318, 6.712, 5.482], [0.569, 9.319, 8.67], [6.514, 10.289, 7.72], [2.995, 0.799, 9.581], [3.088, 6.508, 11.778], [5.938, 8.526, 9.824], [1.26, 2.639, 11.096], [0.759, 9.295, 15.447], [6.81, 8.898, 8.538], [8.485, 2.079, 13.905], [5.598, 1.404, 5.857], [8.342, 9.04, 9.169], [6.651, 0.181, 6.122], [6.735, 7.722, 7.428], [9.37, 0.597, 7.874], [4.246, 10.386, 12.947], [8.494, 4.187, 7.567], [1.124, 5.967, 8.345], [9.398, 8.479, 6.921], [2.342, 7.92, 7.199], [1.857, 1.486, 6.832], [9.323, 3.821, 10.215], [4.422, 0.886, 10.375], [3.297, 5.1, 12.559], [7.808, 0.895, 12.954], [7.057, 4.287, 8.267], [5.814, 4.369, 12.763], [2.818, 5.676, 6.128], [5.484, 4.293, 8.612], [4.102, 2.471, 12.366], [4.62, 2.615, 6.355], [8.17, 0.663, 5.685], [8.886, 5.684, 7.151], [5.727, 7.458, 11.016], [4.307, 6.744, 10.741], [6.844, 6.257, 11.074], [1.88, 10.378, 6.6], [5.763, 8.173, 12.455], [10.142, 2.598, 10.843], [1.086, 5.402, 9.882], [4.791, 5.529, 7.818], [4.231, 3.892, 13.133], [9.15, 0.456, 12.188], [1.972, 9.331, 7.834], [1.638, 6.504, 6.879], [7.875, 3.875, 10.948], [2.118, 8.476, 15.309], [6.496, 4.669, 11.303], [9.27, 1.555, 6.55], [6.573, 7.714, 5.808], [1.736, 6.49, 10.884], [0.367, 1.914, 6.273], [4.869, 4.063, 5.623], [6.442, 1.252, 12.115], [4.868, 2.918, 7.956], [9.285, 6.987, 6.268], [3.149, 9.836, 8.826], [7.364, 10.186, 13.947], [9.59, 3.572, 8.595], [6.321, 9.27, 5.335], [4.817, 1.071, 11.966], [9.541, 9.507, 8.177], [1.919, 1.188, 10.751], [3.066, 2.214, 6.035], [1.782, 3.94, 10.212], [0.346, 6.641, 5.877], [4.941, 4.91, 18.6], [8.199, 4.473, 18.596], [10.173, 0.48, 18.961], [3.175, 0.819, 21.233], [6.629, 0.759, 19.105], [8.425, 9.911, 20.754], [4.896, 0.045, 18.068], [6.674, 7.506, 22.767], [10.239, 1.639, 17.13], [8.587, 0.169, 16.714], [10.225, 5.48, 18.949], [2.729, 2.713, 16.171], [10.174, 6.067, 21.244], [3.171, 4.693, 22.718], [8.428, 3.402, 22.34], [5.901, 0.235, 16.284], [4.926, 8.654, 22.338], [3.725, 1.256, 16.738], [1.426, 7.183, 20.952], [4.923, 1.938, 20.947], [4.925, 7.185, 20.949], [3.173, 9.943, 22.701], [3.456, 8.959, 17.785], [8.154, 9.982, 18.666], [3.861, 3.614, 14.679], [0.878, 8.1, 18.464], [3.466, 3.975, 17.558], [6.308, 8.958, 18.254], [10.173, 7.505, 22.767], [3.175, 6.066, 21.244], [1.233, 2.872, 17.79], [1.645, 4.756, 18.526], [3.166, 5.895, 19.195], [8.921, 2.961, 17.583], [6.674, 6.069, 21.241], [10.422, 1.508, 13.558], [10.179, 2.252, 22.761], [1.596, 6.042, 16.928], [8.425, 8.657, 22.339], [6.399, 3.632, 18.285], [8.43, 4.661, 20.761], [1.429, 1.937, 20.942], [1.42, 9.909, 20.754], [0.695, 2.172, 15.373], [6.677, 9.949, 22.71], [3.182, 0.598, 19.172], [4.93, 9.91, 20.755], [10.18, 4.695, 22.718], [1.641, 9.857, 18.622], [3.175, 2.249, 22.767], [6.71, 6.014, 19.147], [5.028, 6.352, 17.115], [4.92, 4.659, 20.762], [4.924, 3.402, 22.342], [8.374, 5.789, 17.056], [6.675, 4.696, 22.712], [3.291, 7.463, 16.516], [6.887, 7.255, 17.388], [10.16, 7.014, 17.359], [8.676, 8.097, 18.261], [8.423, 7.186, 20.95], [10.177, 0.818, 21.234], [6.675, 2.255, 22.763], [1.425, 8.653, 22.339], [6.675, 0.82, 21.236], [3.177, 7.503, 22.77], [10.174, 9.947, 22.709], [8.426, 1.937, 20.948], [4.581, 8.064, 15.028], [0.939, 10.343, 16.737], [1.428, 3.402, 22.34], [1.425, 4.658, 20.759], [0.415, 10.18, 14.145], [7.28, 9.918, 15.658], [7.329, 8.197, 15.723], [10.14, 8.164, 15.731], [6.553, 2.974, 15.649], [4.371, 8.684, 13.436], [2.99, 7.801, 12.737], [9.578, 8.21, 12.213], [1.279, 2.704, 12.703]]}, "structure_after_r2SCAN": {"cell_angstrom": [10.5, 10.5, 28.0], "elements": "O O Si O O O O O O Si Si O Si Si Si O O O Si O O O Si O O O Si Si O O Si O O O Si O Si O O Si O O O O O Si O Si O Si Si O O Si Si Si O O O O O Si O O O O Si Si O O O O Hf Hf O Hf O O Hf O Hf O O Hf Hf O Hf O Hf O O O O O O Hf O O O O O Hf O Hf O O Hf Hf O O Hf O O O O O O O O O Hf O O O O Hf O O Hf Hf Hf O O Hf O Hf Hf O O O O O Hf O O Ge O O Rb Ge O Rb O", "tags": "100001000111110101000100000111101001000111011101100111001001000100101010111212121111222121222211111122111121212122212122121122121111222222221122111111111", "positions_angstrom": [[5.381, 4.312, 10.204], [2.27, 1.735, 8.42], [4.449, 5.534, 6.222], [8.019, 7.15, 5.23], [8.524, 3.012, 6.454], [10.082, 5.326, 10.404], [5.318, 6.712, 5.482], [0.569, 9.319, 8.67], [6.514, 10.289, 7.72], [2.995, 0.812, 9.575], [3.085, 6.682, 11.755], [5.931, 8.61, 9.826], [1.366, 2.75, 11.072], [0.783, 9.779, 15.401], [6.81, 8.898, 8.538], [8.45, 2.54, 13.719], [5.598, 1.404, 5.857], [8.339, 9.037, 9.151], [6.651, 0.181, 6.122], [6.735, 7.722, 7.428], [9.37, 0.597, 7.874], [4.306, 10.579, 12.85], [8.494, 4.187, 7.567], [1.124, 5.967, 8.345], [9.398, 8.479, 6.921], [2.342, 7.92, 7.199], [1.857, 1.486, 6.832], [9.36, 3.881, 10.212], [4.434, 1.004, 10.3], [3.296, 5.281, 12.536], [7.769, 1.298, 12.864], [7.057, 4.287, 8.267], [5.83, 4.52, 12.736], [2.818, 5.676, 6.128], [5.484, 4.293, 8.612], [4.088, 2.663, 12.276], [4.62, 2.615, 6.355], [8.17, 0.663, 5.685], [8.886, 5.684, 7.151], [5.734, 7.553, 11.026], [4.317, 6.863, 10.726], [6.856, 6.358, 11.058], [1.88, 10.378, 6.6], [5.779, 8.29, 12.458], [10.219, 2.71, 10.904], [1.123, 5.48, 9.892], [4.791, 5.529, 7.818], [4.239, 4.072, 13.068], [9.095, 0.708, 12.198], [1.972, 9.331, 7.834], [1.638, 6.504, 6.879], [7.91, 3.971, 10.935], [2.166, 8.992, 15.3], [6.527, 4.765, 11.277], [9.27, 1.555, 6.55], [6.573, 7.714, 5.808], [1.754, 6.608, 10.848], [0.367, 1.914, 6.273], [4.869, 4.063, 5.623], [6.44, 1.558, 11.94], [4.868, 2.918, 7.956], [9.285, 6.987, 6.268], [3.149, 9.836, 8.826], [7.206, 10.702, 13.924], [9.59, 3.572, 8.595], [6.321, 9.27, 5.335], [4.832, 1.277, 11.873], [9.541, 9.507, 8.177], [1.946, 1.258, 10.754], [3.066, 2.214, 6.035], [1.856, 4.026, 10.157], [0.346, 6.641, 5.877], [4.916, 5.413, 18.523], [8.18, 5.012, 18.516], [10.14, 1.025, 18.88], [3.151, 1.379, 21.147], [6.62, 1.29, 19.025], [8.401, 10.471, 20.668], [4.859, 0.542, 18.054], [6.65, 8.066, 22.682], [10.186, 2.162, 17.044], [8.536, 0.704, 16.63], [10.205, 6.014, 18.872], [2.68, 3.148, 16.115], [10.151, 6.627, 21.158], [3.147, 5.253, 22.632], [8.404, 3.962, 22.255], [5.824, 0.75, 16.265], [4.902, 9.214, 22.252], [3.607, 1.674, 16.693], [1.402, 7.743, 20.866], [4.9, 2.497, 20.862], [4.901, 7.745, 20.864], [3.149, 10.503, 22.615], [3.448, 9.462, 17.779], [8.141, 10.512, 18.601], [3.908, 3.859, 14.622], [0.909, 8.614, 18.345], [3.438, 4.448, 17.489], [6.308, 9.48, 18.187], [10.149, 8.065, 22.681], [3.151, 6.626, 21.158], [1.185, 3.376, 17.703], [1.623, 5.245, 18.453], [3.137, 6.429, 19.084], [8.907, 3.524, 17.478], [6.65, 6.629, 21.155], [10.393, 1.89, 13.449], [10.155, 2.812, 22.675], [1.548, 6.512, 16.844], [8.401, 9.217, 22.253], [6.39, 4.164, 18.204], [8.406, 5.221, 20.675], [1.405, 2.497, 20.856], [1.396, 10.468, 20.668], [0.604, 2.634, 15.272], [6.653, 10.509, 22.624], [3.146, 1.16, 19.104], [4.906, 10.47, 20.669], [10.156, 5.255, 22.633], [1.63, 10.389, 18.55], [3.151, 2.809, 22.682], [6.69, 6.545, 19.063], [5.012, 6.862, 17.072], [4.897, 5.219, 20.676], [4.9, 3.962, 22.257], [8.35, 6.321, 16.966], [6.652, 5.256, 22.626], [3.238, 7.922, 16.553], [6.865, 7.779, 17.318], [10.143, 7.522, 17.299], [8.668, 8.629, 18.174], [8.4, 7.746, 20.864], [10.153, 1.378, 21.148], [6.651, 2.815, 22.678], [1.401, 9.212, 22.253], [6.651, 1.38, 21.15], [3.154, 8.063, 22.684], [10.15, 10.507, 22.623], [8.402, 2.496, 20.862], [4.567, 8.369, 15.016], [0.898, 10.847, 16.674], [1.404, 3.961, 22.254], [1.401, 5.217, 20.673], [0.437, 10.619, 14.082], [7.2, 10.447, 15.63], [7.319, 8.721, 15.638], [10.156, 8.639, 15.648], [6.607, 3.463, 15.569], [4.374, 8.898, 13.396], [3.012, 7.99, 12.696], [8.909, 8.464, 12.994], [1.417, 2.926, 12.665]]}, "run_times": ["melt and quench of 2 cells with the learned potential PET-MAD, 64 runs (153 atoms): 1,929 to 5,661 s each on 4 vCPUs (AMD EPYC, Intel Xeon).", "r²SCAN relaxation, 128 runs (153 atoms): 96 to 841 s each on 16 vCPUs (AMD EPYC, Intel Xeon).", "HSE06 single point, 4 runs (153 atoms): 446 to 728 s each on 16 vCPUs (AMD EPYC, Intel Xeon)."]}